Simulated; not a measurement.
{"formula": "TmCu2Si2", "space_group": "I4/mmm", "property": "electric field gradients and quadrupole couplings", "method": {"name": "r²SCAN", "program": "our DFT code", "known_error": "In our tests on 74 crystals, 83 quadrupole couplings of various elements lay typically 10% from the measured ones, and within 25% four times in five, though small ones can be far off."}, "notes": ["The gradients are for atoms at rest. Vzz is the tensor's principal value of largest size. A coupling is the size of eQVzz/h, for the isotope's tabulated quadrupole moment Q (Stone, IAEA, INDC(NDS)-0833, 2021).", "In our tests on five metals of lanthanides with 4f in the core, each relaxed in both codes, our DFT code's and VASP's gradients at atoms other than the lanthanide and Pt differed by up to a quarter, and small ones and their asymmetries by more.", "Any hyperfine field from the 4f moments of Tm is left out.", "The remaining notes are on the crystal's structure and ground state.", "Tm is calculated as trivalent, with its 4f electrons held in the core, so their moment and levels are left out. Its PAW file is pslibrary's, regenerated with an added f projector that was set by agreement with VASP."], "caution": "Some of these results are doubtful; see the notes after them.", "structure": {"cell": {"a": 3.915, "c": 9.911}, "sites": [["Tm", "2a", 0, 0, 0], ["Cu", "4d", 0, 0.5, 0.25], ["Si", "4e", 0, 0, 0.383]], "relaxed_in": "r²SCAN", "starting_structure": "a calculated one from the Materials Project"}, "values": {"sites": {"Tm": {"Vzz_1e21_V_per_m2": null}, "Cu": {"Vzz_1e21_V_per_m2": -1.29, "asymmetry": 0.0, "Vzz_axis": "along c", "isotope": "63Cu", "quadrupole_coupling_size_MHz": 6.85, "highest_NQR_line_MHz": 3.42}, "Si": {"Vzz_1e21_V_per_m2": 0.89, "asymmetry": 0.0}}}, "ground_state": {"method": "r²SCAN", "program": "our DFT code", "energy_above_hull_meV_per_atom": 0, "magnetic_order_without_4f_moments": "none"}, "notes_on_the_results": {"notes": ["In 10²¹ V/m², Vzz comes out as +3.23 (asymmetry 0.00) at Tm. That isn't given as a value, since the 4f electrons are frozen as a round shell, which leaves out their own gradient.", "At Cu, a coarser mesh of k-points changes the gradient by 5%.", "By Löwdin's projections, Cu's d orbitals hold 9.69 electrons, and dxy + dx²−y² − (dxz + dyz)/2 − dz² is +0.02, with z along the axis of Vzz. These counts move charge from anions to cations, so they compare only between sites with like neighbours, and to about 0.03 electron. A positive imbalance makes Vzz more positive, but uneven p orbitals, which aren't counted, often outweigh it.", "At Si, a coarser mesh of k-points may change the gradient by up to a quarter, or by 0.04 × 10²¹ V/m² where it is small."]}, "run_times": {"this_property": ["Our DFT code, r²SCAN single point with electric field gradients, 2 runs (5 atoms): 20 s (3,087 k-points) and 29 s (5,400 k-points) on 4 vCPUs (AMD EPYC).", "Our DFT code, r²SCAN single point (5 atoms, 1,125 k-points): 12 s on 4 vCPUs (AMD EPYC).", "Together these used 4.1 vCPU-minutes."]}}